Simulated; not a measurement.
{"formula": "RuIr4Ga5", "space_group": "P4/mmm", "property": "Mössbauer parameters", "of": {"nucleus": "193Ir"}, "method": {"name": "r²SCAN", "program": "dft", "known_error": "These runs use's own PAW data, which differ from the ground state's."}, "notes": ["Spin–orbit coupling is left out, which can move the gradients at and beside Ir. In our tests it moved some heavy elements' by next to nothing, and Bi's in Bi₂Se₃ by over half."], "caution": "Some of these results are doubtful; see the notes after them.", "values": {"sites": {"Ir1": {"isomer_shift_mm_per_s": -1.21, "quadrupole_splitting_mm_per_s": -0.52, "Vzz_1e21_V_per_m2": -3.37, "asymmetry": 0, "Vzz_axis": "along c"}, "Ir2": {"isomer_shift_mm_per_s": -1.24, "quadrupole_splitting_mm_per_s": -0.19, "Vzz_1e21_V_per_m2": -1.23, "asymmetry": 0, "Vzz_axis": "along c"}}, "mean_isomer_shift_mm_per_s": -1.23}, "structure": {"cell": {"a": 3.019, "c": 15.07}, "sites": [["Ru", "1a", 0, 0, 0], ["Ir", "2g", 0, 0, 0.2], ["Ir", "2g", 0, 0, 0.4], ["Ga", "1d", 0.5, 0.5, 0.5], ["Ga", "2h", 0.5, 0.5, 0.0945], ["Ga", "2h", 0.5, 0.5, 0.2975]], "relaxed_in": "r²SCAN", "starting_structure": "a calculated one from the Alexandria database"}, "ground_state": {"method": "r²SCAN", "program": "dft", "energy_above_hull_meV_per_atom": 19, "magnetic_order": "none"}, "notes_on_the_results": {"notes": ["The parameters are for atoms at rest. Velocities are for the γ ray of 73 keV. The splitting has the sign of eQVzz, for the ground level's tabulated quadrupole moment Q of +751 mb (Stone, IAEA, INDC(NDS)-0833, 2021). A site's number counts its element's sites in the structure's order.", "At Ir2, a coarser mesh of k-points changes the quadrupole splitting by 0.02 mm/s.", "By Löwdin's projections in the DFT code, Ir1's d orbitals hold 8.13 electrons, and dxy + dx²−y² − (dxz + dyz)/2 − dz² is 0.00, with z along the axis of Vzz; Ir2's d orbitals hold 8.14 electrons, and dxy + dx²−y² − (dxz + dyz)/2 − dz² is +0.01, with z along the axis of Vzz. These counts move charge from anions to cations, so they compare only between sites with like neighbours, and to about 0.03 electron. A positive imbalance makes Vzz more positive, but uneven p orbitals, which aren't counted, often outweigh it.", "The isomer shift is against Ir metal, from the density at the nucleus by a straight line that is fitted to the measured shifts of 7 sites. So few sites make the known error itself unsure, and five of them are complex ions, which we calculated in salts of our own choice."]}, "run_times": {"this_property": ["r²SCAN single point with electric field gradients (10 atoms, 2,888 k-points): 56 s on 4 vCPUs (Intel Xeon).", "r²SCAN single point with electric field gradients on a coarser k-mesh as a check (10 atoms, 1,350 k-points): 29 s on 4 vCPUs (Intel Xeon).", "r²SCAN single point (10 atoms, 676 k-points): 31 s on 4 vCPUs (AMD EPYC).", "Together these used 7.7 vCPU-minutes."]}}